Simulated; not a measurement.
{"series": "Re through openings in monolayer 1T-HfSe₂", "what_changes": "the opening", "about": "These values are gathered from the members' own records, and the series may have further members that aren't given here. A pair of members is compared in the methods that have both. The methods disagree on it if two put it in opposite orders, each by more than any stated margin, and it's otherwise too close to tell if one is within that margin. Signs are counted likewise. A percentage is null where the mean size is within the margin. Agreement between methods doesn't show that they're right.", "quantities": [{"quantity": "the barrier for one neutral atom to pass through, from where it lands on the upper face (0 where it falls into the opening; a low one can hide a deep trap, as it leaves out the energy to get away), in eV", "methods_and_checks": ["Plane-wave PAW DFT in our DFT code, on a neutral, free-standing sheet. r²SCAN+rVV10 (in TaS₂ and NbS₂, rev-vdW-DF2) relaxed the minima and paths, which the learned potential PET-MAD-S 1.6 proposed, and the other functionals are single points at its structures. The barriers are unchecked, as we found no measured one for a metal's passage through a known opening. Against related measurements, mostly on supported sheets or bulk crystals, r²SCAN+rVV10 missed two of our marks. Taking a top under the free atom's energy plus 0.3 eV as passable, it gave 4 of 5 reported outcomes (3 of them inferred with DFT's help), but not the only one that was blocked, Au at bilayer silica. For K on graphene it gave a binding 46% (0.46 eV) stronger, and a height just over 7% lower, than those on graphite, against marks of 25% and 7%. It met our marks on 6 bond lengths in graphene's holes (1.2% off on average; 4 are EXAFS fits of N-doped carbon powders) and on adatoms' sites and magnetism (5 of 6 right, but not Co's site). The search can miss a lower path or minimum. A second one, with other random starts and twice the effort, moved 5 of 58 random cases' barriers by over 0.1 eV: one down by 0.4 eV (53%), and four up by 8 to 14%. Another learned potential led DFT to a barrier over 0.1 eV lower in 2 of 27 (by 4 to 5%), and to such a deeper minimum in 1 of 28 (by 7% of its binding). Cells about twice as large moved 10 barriers by 0.05 eV on average (1.5% of their mean, but 45% of the smallest), and their binding energies by up to 7%, though the cases that depend most on the k-mesh weren't among them. In 4 cases VASP, on the same structures, differed by up to 0.02 eV in the barrier (at most 8%) and up to 0.13 eV in the binding energy (29% of that one)."], "members": [{"member": "no defect", "note": "The finer k-mesh moved r²SCAN+rVV10's binding energy from 4.10 to 3.65 eV, so it probably depends on the cell's size too.", "r²SCAN+rVV10": 1.31, "HSE06+rVV10": 1.4, "rev-vdW-DF2": 1.13, "RPBE": 1.14}, {"member": "one Se vacancy in the upper face", "r²SCAN+rVV10": 1.2, "HSE06+rVV10": 1.29, "rev-vdW-DF2": 0.98, "RPBE": 1.12}, {"member": "two Se vacancies, one in each face and as close as they can be", "note": "In r²SCAN+rVV10 the opening holds the atom 2.3 eV more tightly than the perfect sheet does, so getting away costs more than passing. The finer k-mesh moved r²SCAN+rVV10's binding energy from 5.56 to 5.92 eV, so it probably depends on the cell's size too. ", "r²SCAN+rVV10": 1.22, "HSE06+rVV10": 1.33, "rev-vdW-DF2": 0.94, "RPBE": 1.03}], "agreement": {"margin": 0.1, "all methods": {"on_each_member's_sign": {"agree": 3, "disagree": 0}, "on_each_pair's_order": {"agree": 0, "disagree": 0, "too_close_to_tell": 3}}, "HSE06+rVV10 against r²SCAN+rVV10": {"on_each_member's_sign": {"agree": 3, "disagree": 0}, "on_each_pair's_order": {"agree": 1, "disagree": 0, "too_close_to_tell": 2}, "mean_difference": 0.0967, "mean_absolute_difference_as_percent_of_the_mean_size": 7.8, "mean_absolute_difference_in_changes_between_members_as_percent_of_their_mean_size": null}, "rev-vdW-DF2 against r²SCAN+rVV10": {"on_each_member's_sign": {"agree": 3, "disagree": 0}, "on_each_pair's_order": {"agree": 1, "disagree": 0, "too_close_to_tell": 2}, "mean_difference": -0.227, "mean_absolute_difference_as_percent_of_the_mean_size": 18.2, "mean_absolute_difference_in_changes_between_members_as_percent_of_their_mean_size": null}, "RPBE against r²SCAN+rVV10": {"on_each_member's_sign": {"agree": 3, "disagree": 0}, "on_each_pair's_order": {"agree": 0, "disagree": 0, "too_close_to_tell": 3}, "mean_difference": -0.147, "mean_absolute_difference_as_percent_of_the_mean_size": 11.8, "mean_absolute_difference_in_changes_between_members_as_percent_of_their_mean_size": null}}}, {"quantity": "the atom's binding energy in the deepest minimum that was found at the opening with the sheet's atoms in their places, from the free atom (positive where it binds), in eV", "methods_and_checks": ["Plane-wave PAW DFT in our DFT code, on a neutral, free-standing sheet. r²SCAN+rVV10 (in TaS₂ and NbS₂, rev-vdW-DF2) relaxed the minima and paths, which the learned potential PET-MAD-S 1.6 proposed, and the other functionals are single points at its structures. The barriers are unchecked, as we found no measured one for a metal's passage through a known opening. Against related measurements, mostly on supported sheets or bulk crystals, r²SCAN+rVV10 missed two of our marks. Taking a top under the free atom's energy plus 0.3 eV as passable, it gave 4 of 5 reported outcomes (3 of them inferred with DFT's help), but not the only one that was blocked, Au at bilayer silica. For K on graphene it gave a binding 46% (0.46 eV) stronger, and a height just over 7% lower, than those on graphite, against marks of 25% and 7%. It met our marks on 6 bond lengths in graphene's holes (1.2% off on average; 4 are EXAFS fits of N-doped carbon powders) and on adatoms' sites and magnetism (5 of 6 right, but not Co's site). The search can miss a lower path or minimum. A second one, with other random starts and twice the effort, moved 5 of 58 random cases' barriers by over 0.1 eV: one down by 0.4 eV (53%), and four up by 8 to 14%. Another learned potential led DFT to a barrier over 0.1 eV lower in 2 of 27 (by 4 to 5%), and to such a deeper minimum in 1 of 28 (by 7% of its binding). Cells about twice as large moved 10 barriers by 0.05 eV on average (1.5% of their mean, but 45% of the smallest), and their binding energies by up to 7%, though the cases that depend most on the k-mesh weren't among them. In 4 cases VASP, on the same structures, differed by up to 0.02 eV in the barrier (at most 8%) and up to 0.13 eV in the binding energy (29% of that one)."], "members": [{"member": "no defect", "note": "The finer k-mesh moved r²SCAN+rVV10's binding energy from 4.10 to 3.65 eV, so it probably depends on the cell's size too.", "r²SCAN+rVV10": 3.65, "HSE06+rVV10": 3.38, "rev-vdW-DF2": 4.23, "RPBE": 3.25}, {"member": "one Se vacancy in the upper face", "r²SCAN+rVV10": 4.78, "HSE06+rVV10": 4.59, "rev-vdW-DF2": 4.91, "RPBE": 4.01}, {"member": "two Se vacancies, one in each face and as close as they can be", "note": "The finer k-mesh moved r²SCAN+rVV10's binding energy from 5.56 to 5.92 eV, so it probably depends on the cell's size too. ", "r²SCAN+rVV10": 5.92, "HSE06+rVV10": 5.62, "rev-vdW-DF2": 5.81, "RPBE": 4.82}], "agreement": {"margin": 0.1, "all methods": {"on_each_member's_sign": {"agree": 3, "disagree": 0}, "on_each_pair's_order": {"agree": 3, "disagree": 0}}, "HSE06+rVV10 against r²SCAN+rVV10": {"on_each_member's_sign": {"agree": 3, "disagree": 0}, "on_each_pair's_order": {"agree": 3, "disagree": 0}, "mean_difference": -0.253, "mean_absolute_difference_as_percent_of_the_mean_size": 5.3, "mean_absolute_difference_in_changes_between_members_as_percent_of_their_mean_size": 4.8}, "rev-vdW-DF2 against r²SCAN+rVV10": {"on_each_member's_sign": {"agree": 3, "disagree": 0}, "on_each_pair's_order": {"agree": 3, "disagree": 0}, "mean_difference": 0.2, "mean_absolute_difference_as_percent_of_the_mean_size": 5.7, "mean_absolute_difference_in_changes_between_members_as_percent_of_their_mean_size": 30.4}, "RPBE against r²SCAN+rVV10": {"on_each_member's_sign": {"agree": 3, "disagree": 0}, "on_each_pair's_order": {"agree": 3, "disagree": 0}, "mean_difference": -0.757, "mean_absolute_difference_as_percent_of_the_mean_size": 15.8, "mean_absolute_difference_in_changes_between_members_as_percent_of_their_mean_size": 30.8}}}]}